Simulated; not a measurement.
{"formula": "SrY2PtO5", "space_group": "P4/mbm", "property": "Bader charges", "method": {"name": "r²SCAN, with Bader's analysis of the density", "program": "our DFT code", "known_error": "In our tests on over 100 crystals, our DFT code's and VASP's mean charges of an element differed by 0.01 e in the median, and by about 0.3 e at most, in perchlorates, where our DFT code's match a calculation with all the electrons."}, "notes": ["Sites are numbered by element in the order of the structure's list, and are given only where an element's atoms differ by 0.05 e or more.", "A Bader charge is not an oxidation state: in a salt it's usually smaller, and in an alloy it also counts how the atoms share the space.", "Our own script averages the atoms' charges, and gives any maximum of the density on a bond between two like atoms of a non-metal or metalloid to those atoms.", "The values leave out spin–orbit coupling.", "The remaining notes are on the crystal's structure and ground state.", "In our tests on compounds of Rh, Ir, Pd, Pt or Au with oxygen or a halogen, the gap in r²SCAN was typically 30 to 50% narrower than HSE06's, which may itself be too wide.", "With spin–orbit coupling a gap in r²SCAN is usually too narrow, so it needn't be nearer the real one than the gap without."], "values": {"mean_charges_e": {"Sr": 1.62, "Y": 2.19, "Pt": 0.68, "O": -1.34}, "charges_of_unlike_sites_e": {"O1": -1.47, "O2": -1.3}, "mean_basin_volumes_Å3": {"Sr": 17.1, "Y": 11.8, "Pt": 18.5, "O": 12.6}}, "structure": {"cell": {"a": 6.474, "c": 5.832}, "sites": [["Sr", "2a", 0, 0, 0], ["Y", "4h", 0.1736, 0.6736, 0.5], ["Pt", "2d", 0, 0.5, 0], ["O", "2b", 0, 0, 0.5], ["O", "8k", 0.357, 0.857, 0.2576]], "relaxed_in": "r²SCAN", "starting_structure": "a calculated one from the Alexandria database"}, "ground_state": {"method": "r²SCAN", "program": "our DFT code", "energy_above_hull_meV_per_atom": 52, "magnetic_order": "none"}, "run_times": {"this_property": ["Our DFT code, r²SCAN single point with Bader charges (18 atoms, 144 k-points): 18 s on 4 vCPUs (AMD EPYC)."]}}